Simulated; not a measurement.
{"formula": "Pr4Mg5Ge6", "space_group": "Cmc2_1", "property": "Bader charges", "method": {"name": "r²SCAN, with Bader's analysis of the density", "program": "our DFT code", "known_error": "In our tests on ten compounds of lanthanides with 4f in the core, our DFT code's charge on the lanthanide was 0.03 to 0.08 e higher than VASP's, and no other element's differed by more."}, "notes": ["Sites are numbered by element in the order of the structure's list, and are given only where an element's atoms differ by 0.05 e or more.", "A Bader charge is not an oxidation state: in a salt it's usually smaller, and in an alloy it also counts how the atoms share the space.", "Our own script averages the atoms' charges, and gives any maximum of the density on a bond between two like atoms of a non-metal or metalloid to those atoms.", "Electrons between the atoms, as in an electride, count as an atom's unless the density has a maximum there.", "The remaining notes are on the crystal's structure and ground state.", "Pr is calculated as trivalent, with its 4f electrons held in the core, so their moment and levels are left out. Its PAW file is pslibrary's, regenerated with an added f projector that was set by agreement with VASP."], "caution": "The crystal's structure or ground state is in some doubt; see the notes after the results.", "structure": {"cell": {"a": 4.468, "b": 20, "c": 16.076}, "sites": [["Pr", "4a", 0, 0.011, 0], ["Pr", "4a", 0, 0.0322, 0.2619], ["Pr", "4a", 0, 0.1661, 0.8007], ["Pr", "4a", 0, 0.1762, 0.4403], ["Mg", "4a", 0, 0.154, 0.1208], ["Mg", "4a", 0, 0.3014, 0.1181], ["Mg", "4a", 0, 0.3408, 0.7627], ["Mg", "4a", 0, 0.3508, 0.4786], ["Mg", "4a", 0, 0.4408, 0.1674], ["Ge", "4a", 0, 0.1147, 0.6177], ["Ge", "4a", 0, 0.2244, 0.9783], ["Ge", "4a", 0, 0.2301, 0.2619], ["Ge", "4a", 0, 0.429, 0.6241], ["Ge", "4a", 0, 0.4335, 0.8968], ["Ge", "4a", 0, 0.4445, 0.3489]], "relaxed_in": "r²SCAN", "starting_structure": "a calculated one from the Materials Project"}, "values": {"mean_charges_e": {"Pr": 1.47, "Mg": 1.51, "Ge": -2.24}, "charges_of_unlike_sites_e": {"Pr1": 1.49, "Pr2": 1.34, "Pr3": 1.53, "Pr4": 1.51, "Ge1": -2.49, "Ge2": -2.51, "Ge3": -2.52, "Ge4": -2.6, "Ge5": -1.54, "Ge6": -1.76}, "mean_basin_volumes_Å3": {"Pr": 22.9, "Mg": 7.2, "Ge": 38.6}}, "ground_state": {"method": "r²SCAN", "program": "our DFT code", "energy_above_hull_meV_per_atom": 0, "magnetic_order_without_4f_moments": "none"}, "notes_on_the_results": {"notes": ["The remaining notes are on the crystal's structure and ground state.", "The ground state's bands, in r²SCAN, touch or overlap only slightly, and that functional can close a real gap."]}, "run_times": {"this_property": ["Our DFT code, r²SCAN single point with Bader charges (30 atoms, 144 k-points): 80 s on 16 vCPUs (AMD EPYC)."]}}